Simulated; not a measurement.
{"step": "SiH2OC(CH3)(CHC(CH3)(O))* → SiHOC(CH3)(CHC(CH3)(O))* + H*", "face": "IrSi(011)", "about": "Part of a network of reactions for the thermal atomic layer deposition of IrSi on itself. The slab was cut from the crystal at rev-vdW-DF2's lattice (a = 5.556, b = 3.295, c = 6.265 Å), and is 7.4 Å thick, with its lowest 50% of atoms held and Si outermost. In rev-vdW-DF2 it had the lowest surface energy, by only 1 to 3%, of 38 endings of 9 low-index faces that aren't polar, each in its smallest cell, at chemical potentials midway between those of the film's equilibria with its two neighbouring solids. In rev-vdW-DF2's tests of this slab with Cl, CO and an adatom, a finer k-mesh than the energies' moved an energy of adsorption by up to 0.03 eV (1.6%), and more held layers by 0.07 eV (4.1%), where the percentages are of those energies' mean size.", "method": "Plane-wave PAW DFT in our DFT code. rev-vdW-DF2 made the structures and vibrations, from starts that learned potentials proposed, and r²SCAN+rVV10, optB88-vdW and RPBE are single points on those structures. optB88-vdW is close kin to rev-vdW-DF2, so their agreement shows little, and RPBE has no dispersion, so it binds large fragments too weakly. A star marks what is adsorbed. Each fragment is alone in its cell on a clean face, where a film that grows is crowded and rough. Energies are electronic, with no zero-point energy unless they say so. The slab is Ir48Si48, with its lowest 48 atoms held, in a cell of 1.57 nm² by 25 Å, with a dipole correction. Its k-mesh is 2×2 shifted for structures and 2×2 shifted for energies, which are extrapolated from a Gaussian smearing of 0.2 eV. Each energy had a search for lower electronic states. rev-vdW-DF2's also tested for a magnet, and the other methods have spin only where it found one. Wavenumbers are with the slab held still, so by the reduced mass the stretch of a bond to one of its atoms is too low, by up to about half where that atom is much the lighter. Reactants and products are each at their lowest found, and apart, from runs that aren't among those timed here. Atoms count as bonded within 1.22 times the sum of their covalent radii plus 0.1 Å, and hollows of different stacking aren't told apart.", "search": "The learned potential PET-MAD began 18 scans and 40 guesses with the bonds half made, and refined the lowest, which it also tried at 24 other places. Another learned potential climbed from 32 copies of the lowest tops. DFT tried 2 of the lowest paths, and a lower one may exist. Moves between sites and conformers are taken to be faster than the step. One calculator jumped between all these structures, which is the likely cause of any warning on its trajectory's energy.", "known_errors": ["Against 15 barriers of small molecules on Ru, Rh, Ir and NiAl, derived from measurements (three are those of functionals that match molecular beams, one of them RPBE), the mean absolute error was 0.41 eV (46% of the mean size) in rev-vdW-DF2, 0.50 (55%) in r²SCAN+rVV10, 0.35 (39%) in optB88-vdW and 0.16 (18%) in RPBE. On average rev-vdW-DF2 put the 7 from the gas 0.56 eV (77%) too low, the 5 splittings on the surface 0.29 eV (31%) too low and the 3 recombinations 0.28 eV (22%) too high. In rev-vdW-DF2, 29 differences between them of over 0.2 eV (0.87 on average) were 58% off, and 86% had the right sign. So rev-vdW-DF2 missed our pass mark (0.2 eV and 25%, with differences under 50% off and 85% right in sign). RPBE met it. Trends between faces are barely tested. No measured case had a halogen, a precursor or a large ligand, or was on Mo or a silicide.", "A random 162 steps were searched again on PET-MAD alone, about three times as hard and from another seed. In rev-vdW-DF2 its top was over 0.1 eV lower (about 14% of a typical barrier) in 24, and that much higher in 11. Only 10 of the lower ones were converged saddles that lead to the products, and those were at most 0.5 eV lower.", "As a test of the program alone, VASP made r²SCAN+rVV10 single points on the same structures for 1099 steps of smaller fragments without spin. Its barriers differed from our DFT code's by a mean 0.004 eV (0.6% of their mean size), and by at most 0.03."], "outcome": "The top is a saddle that was converged on DFT's forces, with a negative curvature along its mode. DFT relaxations from its two sides gave the structures before and after it. Those could stop at 0.05 eV/Å, so either may be a shelf and no true minimum.", "top_above_the_reactants_eV": {"rev-vdW-DF2": 0.15, "r²SCAN+rVV10": 0.21, "optB88-vdW": 0.15, "RPBE": 0.14, "range": "0.07 eV, 43% of their mean size (0.06 eV without RPBE)"}, "reaction_energy_eV": {"rev-vdW-DF2": -0.23, "r²SCAN+rVV10": -0.33, "optB88-vdW": -0.16, "RPBE": -0.21, "range": "0.17 eV, 73% of their mean size (0.17 eV without RPBE)", "signs": "agree"}, "rates": {"about": "By transition-state theory, at kT/h over the highest in free energy of the top and the two sides, with no tunnelling, diffusion or count of equivalent paths. Where two fragments meet, a constant is per site, and is to be multiplied by both coverages. The adsorbate's atoms vibrate harmonically on a rigid slab, with imaginary modes and those under 50 cm⁻¹ raised to that, which understates the entropy of what is loosely bound.", "°C": [200, 300, 400], "forward": {"rev-vdW-DF2_zero_point_change_to_the_top_eV": -0.05, "rev-vdW-DF2_prefactor_over_the_top_at_300_°C_per_s": "8.9e+12", "log10_rate_constant_per_s": {"rev-vdW-DF2": [11.8, 12.0, 12.2], "r²SCAN+rVV10": [11.1, 11.5, 11.7], "optB88-vdW": [11.8, 12.0, 12.2], "RPBE": [11.9, 12.1, 12.3], "range": [0.8, 0.6, 0.6], "range_without_RPBE": [0.7, 0.5, 0.5]}}, "backward": {"rev-vdW-DF2_zero_point_change_to_the_top_eV": -0.05, "rev-vdW-DF2_prefactor_over_the_top_at_300_°C_per_s": "6.6e+12", "log10_rate_constant_per_s": {"rev-vdW-DF2": [9.2, 9.9, 10.3], "r²SCAN+rVV10": [7.5, 8.4, 9.1], "optB88-vdW": [9.9, 10.4, 10.8], "RPBE": [9.5, 10.1, 10.6], "range": [2.4, 2.0, 1.7], "range_without_RPBE": [2.4, 2.0, 1.7]}}}, "in_rev-vdW-DF2": {"apart": {"SiH2OC(CH3)(CHC(CH3)(O))*": "O to 1 Si; C to 1 Si; Si to 2 Ir; H to 1 Ir", "SiHOC(CH3)(CHC(CH3)(O))*": "O to 1 Si; C to 1 Si; Si to 2 Ir", "H*": "H to 1 Ir"}, "along_the_path": {"before": {"eV_against_the_top_on_the_structures_mesh": -0.15, "parting_Si15–H17_Å": 1.85, "bonded": "O to 1 Si; C to 1 Si; Si to 2 Ir; H to 1 Ir"}, "top": {"eV_against_the_top_on_the_structures_mesh": 0.0, "parting_Si15–H17_Å": 2.5, "bonded": "O to 1 Si; C to 1 Si; Si to 2 Ir; H to 1 Ir"}, "after": {"eV_against_the_top_on_the_structures_mesh": -0.38, "parting_Si15–H17_Å": 3.92, "bonded": "O to 1 Si; C to 1 Si; Si to 2 Ir; H to 1 Ir"}}, "at_the_top": {"bonds_to_the_slab_Å": {"O6–Si(s)": [1.69], "C9–Si(s)": [1.96], "Si15–Ir(s)": [2.34, 2.45], "H17–Ir(s)": [1.69]}, "own_bonds_Å": {"C1–C5": 1.49, "C5–O6": 1.39, "C5–C7": 1.36, "C7–C9": 1.51, "C9–C10": 1.52, "C9–O14": 1.45, "O14–Si15": 1.65, "Si15–H16": 1.49}, "bader_charge_e": -0.61, "bader_charges_e": {"C1": 0.04, "C5": 0.48, "O6": -1.35, "C7": -0.04, "C9": -0.09, "C10": 0.03, "O14": -1.31, "Si15": 2.25}, "work_function_eV": {"clean": 4.95, "with_it": 4.82}, "d_band_centre_of_the_bonded_atoms_when_clean_eV": -2.11, "largest_move_of_a_slab_atom_Å": 0.33, "wavenumbers_cm-1": "336i 74 91 109 138 177 197 217 243 249 269 308 321 347 387 421 488 504 511 574 616 654 716 800 817 864 915 964 1012 1021 1030 1075 1143 1157 1296 1350 1358 1411 1420 1427 1434 1586 1690 2145 2915 2930 2974 3001 3012 3035 3064", "structure_Å": "C1 0.00 0.00 2.88; H2 -0.94 -0.36 3.31; H3 -0.23 0.70 2.06; H4 0.56 0.56 3.64; C5 0.84 -1.12 2.37; O6 2.04 -0.67 1.83; C7 0.49 -2.43 2.47; H8 -0.50 -2.60 2.91; C9 1.24 -3.69 2.12; C10 0.73 -4.87 2.94; H11 1.26 -5.79 2.64; H12 -0.34 -5.03 2.78; H13 0.91 -4.69 4.01; O14 2.65 -3.55 2.39; Si15 3.77 -3.15 1.24; H16 4.73 -2.29 1.97; H17 3.81 -5.60 0.70; Si(s) 2.19 -0.57 0.15; Si(s) 0.93 -3.92 0.20; Ir(s) 2.86 -2.76 -0.88; Ir(s) 4.85 -4.73 -0.29"}}, "run_times": ["a search for a fragment's poses with the learned potential PET-MAD (113 atoms): 394 s on 16 vCPUs (AMD EPYC).", "a search for a step's saddles with the learned potential PET-MAD (113 atoms): 899 s on 16 vCPUs (AMD EPYC).", "rev-vdW-DF2 search for a saddle and its ends in our DFT code, with the learned potential PET-MAD choosing the steps (113 atoms): 3,514 s on 16 vCPUs (Intel Xeon).", "rev-vdW-DF2 relaxation of a slab in our DFT code (96 atoms): 55 s on 16 vCPUs (AMD EPYC).", "rev-vdW-DF2 single point on a slab in our DFT code, with a search for lower electronic states, 3 runs (96 to 113 atoms): 29 to 266 s each on 16 vCPUs (AMD EPYC).", "r²SCAN+rVV10 single point on a slab in our DFT code, with a search for lower electronic states, 2 runs (96 to 113 atoms): 116 to 175 s each on 16 vCPUs (AMD EPYC).", "optB88-vdW single point on a slab in our DFT code, with a search for lower electronic states, 2 runs (96 to 113 atoms): 31 to 69 s each on 16 vCPUs (AMD EPYC, Intel Xeon).", "RPBE single point on a slab in our DFT code, with a search for lower electronic states, 2 runs (96 to 113 atoms): 21 to 54 s each on 16 vCPUs (AMD EPYC, Intel Xeon).", "searches for saddles and their ends with a learned potential, and not DFT (113 atoms): 34 s on one shared H100.", "rev-vdW-DF2 force constants of an adsorbate by finite differences in our DFT code, 3 runs (113 atoms): 762 to 2,746 s each on 16 vCPUs (AMD EPYC, Intel Xeon)."]}